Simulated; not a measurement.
{"formula": "Hf2Au3", "space_group": "I4/mmm", "property": "relaxed structure and formation energy", "method": {"name": "r²SCAN", "program": "our DFT code", "known_error": "On alloys and other crystals with few anions or none in our tests, it missed measured formation enthalpies by 0.05 eV per atom and volumes by 1.5% on average. Its competing phases and elements may have used any of our builds. Put on one zero, their energies agreed within 0.13 meV per atom in nine of ten, but about one magnetic run in fifty ended in another state."}, "notes": ["A learned potential took the relaxation's first steps, and DFT finished it. No distortion of lower symmetry was looked for, except any that an order of spins or orbitals brings, so the crystal may be unstable against one.", "The values with spin–orbit coupling rest on a further run, with no atom moved. All the others leave it out. In our tests on six compounds, our DFT code and VASP differed by 0.01 eV per atom on average in the coupling's effect on the formation energy.", "The hull is built from a list of measured and predicted phases of these elements, in the same method. Most of those were relaxed by a learned potential and then loosely by DFT, which in a few left the potential's cell as it was.", "In our tests the cohesive energies of 22 transition metals missed by 0.4 eV per atom on average, and a compound carries its elements' errors in proportion.", "The states at the Fermi level are averaged over about 0.1 eV.", "A label such as Au1 counts that element's sites, in the structure's order.", "The formation energy is relative to hcp Hf and fcc Au.", "Our list of phases has no other structure of this formula, so none was compared."], "structure": {"cell": {"a": 3.498, "c": 15.388}, "sites": [["Hf", "4e", 0, 0, 0.3931], ["Au", "2a", 0, 0, 0], ["Au", "4e", 0, 0, 0.1995]], "relaxed_in": "r²SCAN", "before_relaxation": {"source": "a calculated one from the Alexandria database", "space_group": "I4/mmm", "cell": {"a": 3.517, "c": 15.517}, "sites": [["Hf", "4e", 0, 0, 0.3935], ["Au", "2a", 0, 0, 0], ["Au", "4e", 0, 0, 0.1992]]}}, "values": {"formation_energy_eV_per_atom": -0.539, "energy_above_hull_meV_per_atom": 63, "cohesive_energy_eV_per_atom": 5.14, "band_gap_eV": 0.0, "states_at_fermi_level_per_eV_per_atom": 0.66, "unenhanced_sommerfeld_coefficient_mJ_per_K2_per_mol_of_atoms": 1.54, "density_g_per_cm3": 16.72, "volume_Å3_per_atom": 18.82, "magnetic_order": "none", "formation_energy_with_spin_orbit_eV_per_atom": -0.574, "band_gap_with_spin_orbit_eV": 0.0, "states_at_fermi_level_with_spin_orbit_per_eV_per_atom": 0.63, "dimensions_of_bonding": 3, "is_polar": false, "nearest_neighbours_Å": {"Hf–Au": 2.85}, "neighbours": {"Hf": "9 Au (4 at 2.85, 4 at 2.97 and 1 at 2.98 Å) and 5 Hf (1 at 3.29 and 4 at 3.50 Å)", "Au1": "8 Hf at 2.97 Å and 6 Au (2 at 3.07 and 4 at 3.50 Å)", "Au2": "5 Hf (4 at 2.85 and 1 at 2.98 Å) and 5 Au (4 at 2.92 and 1 at 3.07 Å)"}, "lowest_mixture_of_other_formulas": [{"formula": "Hf7Au10", "space_group": "Cmce", "share_of_atoms": 0.85, "formation_energy_eV_per_atom": -0.603, "structure_is_from": "the Materials Project"}, {"formula": "HfAu2", "space_group": "I4/mmm", "share_of_atoms": 0.15, "formation_energy_eV_per_atom": -0.596, "structure_is_from": "the Materials Project"}], "energy_above_that_mixture_meV_per_atom": 63}, "notes_on_the_results": {"notes": ["No lower state came from starting with parallel or opposed spins. The relaxation ended with a net 0.12 μB in its cell of 5 atoms, which counts as only a trace, so the final run had no spin."]}, "run_times": {"relaxation_and_ground_state": ["The learned potential PET-MAD, first guess at the structure, which DFT may not use (5 atoms): 13 s on 4 vCPUs (AMD EPYC).", "Our DFT code, r²SCAN single point, 12 runs: from 5 s (5 atoms, 400 k-points, light settings) to 47 s (10 atoms, 196 k-points, spin-polarised, light settings) on 4 vCPUs, summing to 3.6 min.", "Our DFT code, r²SCAN relaxation, 2 runs (5 atoms, 512 k-points, spin-polarised, 4 steps): 8 to 12 s each on 16 vCPUs.", "Our DFT code, r²SCAN single point with band energies (5 atoms, 512 k-points, bands at 223 k-points): 27 s on 4 vCPUs (Intel Xeon).", "Our DFT code, r²SCAN single point with density of states (5 atoms, 243 k-points, 1,944-point k-mesh for the density of states): 14 s on 4 vCPUs (Intel Xeon).", "Our DFT code, r²SCAN+SOC single point with density of states (5 atoms, 243 k-points, 1,944-point k-mesh for the density of states): 17 s on 16 vCPUs (Intel Xeon).", "Together these used 28 vCPU-minutes."]}}